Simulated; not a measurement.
{"material": "amorphous Zn₀.₆Si₀.₄O₁.₄ on 4H-SiC", "family": "amorphous insulators on GaN and silicon carbide", "design": {"channel": "4H-SiC", "host": "Zn", "guest": "Si", "share": 0.4, "nitrogen": 0}, "what": "one periodic stack of amorphous Zn₀.₆Si₀.₄O₁.₄ and 4H-SiC(0001), with two interfaces", "formula": "Zn30C120H24O82Si140", "method": "Quenched from the melt with the learned potential PET-MAD, and partly relaxed in r²SCAN with the channel's inner planes held. The barriers use this stack's line-up, HSE06 edges for the channel, and dielectric-dependent PBE0 edges for the vibrating glass. The channel is two mirrored halves, whose backs are capped with hydrogen and face each other across a gap.", "check_against_measurements": {"summary": "Barriers for holes were compared with 18 photoemission values from three groups, mostly of simple oxides on GaN. A change of insulator within one group's values was 0.63 eV off, against 1.03 eV for predicting no change, but among the metal oxides alone it was hardly better than predicting no change. Barriers for electrons failed the same check (1.6 eV off, no better than no change), and oxynitrides, the interface's own dipole and the other properties are unchecked.", "properties": {"barrier for holes": {"bar": "missed, with an error in a change of 0.63 eV, where 0.5 was allowed and predicting no change gives 1.03", "least_change_taken_as_resolved": "0.65 eV"}}, "failed": {"barrier for electrons": "an error in a change of 1.63 eV, against a bar of 0.50 and 1.60 for predicting no change"}}, "known_limit": "Against 12 measured cases on GaN and SiC, ten of this method's conduction edges were within about 0.8 eV, as often high as low. MgO's was about 3 eV too low, and that of an oxide of Al and Ti 1.5 eV too high. So a change in the barrier for electrons between insulators was no better than predicting none.", "caveats": ["By our own rule, a cell is partly crystallised if its cations' strongest Bragg peak is over half a perfect crystal's. Glassy ones have 0.15 to 0.4 of it, and some lie between.", "The hybrid's gaps of these glasses can miss those of real films by about 2 eV either way. Silica's is 9.9 eV against a measured 8.9 (Afanas'ev and Stesmans, 2000), and MgO's barriers on GaN are 2.3 eV for holes and 0.1 for electrons, against a measured 1.2 and 2.8 (Supardan and colleagues, 2019)."], "quench_ps": 13.8, "partly_crystallised": false, "strongest_bragg_peak_of_the_cations": 0.198, "barriers_ev": {"electrons": 0.39, "holes": 2.363}, "r2scan_gap_at_one_k_point_ev": 2.577, "largest_force_left_ev_angstrom": 0.218, "structure_from_learned_potential": {"lattice_angstrom": [[9.228, 5.328, 0.0], [-9.228, 5.328, 0.0], [0.0, 0.0, 46.927]], "sites_fractional": [["Si", 0.0012, 0.5064, 0.5847], ["Si", 0.1606, 0.8338, 0.5841], ["Si", 0.0027, 0.006, 0.5846], ["Si", 0.1687, 0.3334, 0.5847], ["Si", 0.3368, 0.6721, 0.5842], ["Si", 0.3305, 0.1707, 0.5828], ["Si", 0.5015, 0.5039, 0.5835], ["Si", 0.6661, 0.8339, 0.5838], ["Si", 0.4985, 0.0027, 0.5845], ["Si", 0.6654, 0.3356, 0.5847], ["Si", 0.8287, 0.6701, 0.583], ["Si", 0.8286, 0.1687, 0.5865], ["C", 0.1679, 0.6702, 0.5709], ["C", 0.3298, 0.0009, 0.5713], ["C", 0.1653, 0.1691, 0.5693], ["C", 0.3327, 0.5022, 0.5713], ["C", 0.5016, 0.8374, 0.5707], ["C", 0.4998, 0.336, 0.5706], ["C", 0.6646, 0.6692, 0.5689], ["C", 0.8334, 0.0035, 0.5722], ["C", 0.6655, 0.1692, 0.5707], ["C", 0.8334, 0.5033, 0.5712], ["C", 0.9971, 0.8367, 0.5706], ["C", 0.9998, 0.3362, 0.573], ["Si", 0.1669, 0.6672, 0.5305], ["Si", 0.3326, 0.9999, 0.5307], ["Si", 0.1662, 0.167, 0.5299], ["Si", 0.333, 0.5001, 0.5307], ["Si", 0.5005, 0.8341, 0.5305], ["Si", 0.5002, 0.3338, 0.5304], ["Si", 0.6663, 0.6671, 0.5297], ["Si", 0.8333, 0.0008, 0.5311], ["Si", 0.6666, 0.167, 0.5307], ["Si", 0.8332, 0.5002, 0.5306], ["Si", 0.9995, 0.8343, 0.5304], ["Si", 0.9996, 0.3336, 0.5313], ["C", 0.1667, 0.5, 0.517], ["C", 0.3333, 0.8333, 0.517], ["C", 0.1667, 1.0, 0.517], ["C", 0.3333, 0.3333, 0.517], ["C", 0.5, 0.6667, 0.517], ["C", 0.5, 0.1667, 0.517], ["C", 0.6667, 0.5, 0.517], ["C", 0.8333, 0.8333, 0.517], ["C", 0.6667, 1.0, 0.517], ["C", 0.8333, 0.3333, 0.517], ["C", 0.0, 0.6667, 0.517], ["C", 0.0, 0.1667, 0.517], ["Si", 0.1667, 0.5, 0.4767], ["Si", 0.3333, 0.8333, 0.4767], ["Si", 0.1667, 1.0, 0.4767], ["Si", 0.3333, 0.3333, 0.4767], ["Si", 0.5, 0.6667, 0.4767], ["Si", 0.5, 0.1667, 0.4767], ["Si", 0.6667, 0.5, 0.4767], ["Si", 0.8333, 0.8333, 0.4767], ["Si", 0.6667, 1.0, 0.4767], ["Si", 0.8333, 0.3333, 0.4767], ["Si", 0.0, 0.6667, 0.4767], ["Si", 0.0, 0.1667, 0.4767], ["C", 0.1667, 0.6667, 0.4632], ["C", 0.3333, 0.0, 0.4632], ["C", 0.1667, 0.1667, 0.4632], ["C", 0.3333, 0.5, 0.4632], ["C", 0.5, 0.8333, 0.4632], ["C", 0.5, 0.3333, 0.4632], ["C", 0.6667, 0.6667, 0.4632], ["C", 0.8333, 0.0, 0.4632], ["C", 0.6667, 0.1667, 0.4632], ["C", 0.8333, 0.5, 0.4632], ["C", 0.0, 0.8333, 0.4632], ["C", 0.0, 0.3333, 0.4632], ["Si", 0.1667, 0.6667, 0.423], ["Si", 0.3333, 0.0, 0.423], ["Si", 0.1667, 0.1667, 0.423], ["Si", 0.3333, 0.5, 0.423], ["Si", 0.5, 0.8333, 0.423], ["Si", 0.5, 0.3333, 0.423], ["Si", 0.6667, 0.6667, 0.423], ["Si", 0.8333, 0.0, 0.423], ["Si", 0.6667, 0.1667, 0.423], ["Si", 0.8333, 0.5, 0.423], ["Si", 0.0, 0.8333, 0.423], ["Si", 0.0, 0.3333, 0.423], ["C", 1.0, 0.5, 0.4097], ["C", 0.1667, 0.8333, 0.4097], ["C", 0.0, 0.0, 0.4097], ["C", 0.1667, 0.3333, 0.4097], ["C", 0.3333, 0.6667, 0.4097], ["C", 0.3333, 0.1667, 0.4097], ["C", 0.5, 0.5, 0.4097], ["C", 0.6667, 0.8333, 0.4097], ["C", 0.5, 1.0, 0.4097], ["C", 0.6667, 0.3333, 0.4097], ["C", 0.8333, 0.6667, 0.4097], ["C", 0.8333, 0.1667, 0.4097], ["Si", 1.0, 0.5, 0.3694], ["Si", 0.1667, 0.8333, 0.3694], ["Si", 0.0, 0.0, 0.3694], ["Si", 0.1667, 0.3333, 0.3694], ["Si", 0.3333, 0.6667, 0.3694], ["Si", 0.3333, 0.1667, 0.3694], ["Si", 0.5, 0.5, 0.3694], ["Si", 0.6667, 0.8333, 0.3694], ["Si", 0.5, 1.0, 0.3694], ["Si", 0.6667, 0.3333, 0.3694], ["Si", 0.8333, 0.6667, 0.3694], ["Si", 0.8333, 0.1667, 0.3694], ["C", 0.1667, 0.6667, 0.3559], ["C", 0.3333, 0.0, 0.3559], ["C", 0.1667, 0.1667, 0.3559], ["C", 0.3333, 0.5, 0.3559], ["C", 0.5, 0.8333, 0.3559], ["C", 0.5, 0.3333, 0.3559], ["C", 0.6667, 0.6667, 0.3559], ["C", 0.8333, 0.0, 0.3559], ["C", 0.6667, 0.1667, 0.3559], ["C", 0.8333, 0.5, 0.3559], ["C", 0.0, 0.8333, 0.3559], ["C", 0.0, 0.3333, 0.3559], ["H", 0.1667, 0.6667, 0.3331], ["H", 0.3333, 0.0, 0.3331], ["H", 0.1667, 0.1667, 0.3331], ["H", 0.3333, 0.5, 0.3331], ["H", 0.5, 0.8333, 0.3331], ["H", 0.5, 0.3333, 0.3331], ["H", 0.6667, 0.6667, 0.3331], ["H", 0.8333, 0.0, 0.3331], ["H", 0.6667, 0.1667, 0.3331], ["H", 0.8333, 0.5, 0.3331], ["H", 0.0, 0.8333, 0.3331], ["H", 0.0, 0.3333, 0.3331], ["Si", 0.9999, 0.499, 0.9997], ["Si", 0.1699, 0.8358, 0.0005], ["Si", 0.9951, 0.0035, 0.0002], ["Si", 0.1689, 0.3372, 0.0003], ["Si", 0.3325, 0.6755, 0.0008], ["Si", 0.3277, 0.1667, 0.9991], ["Si", 0.5028, 0.5106, 0.9979], ["Si", 0.6697, 0.844, 0.0007], ["Si", 0.5002, 0.0043, 0.0026], ["Si", 0.6647, 0.3386, 0.9983], ["Si", 0.8363, 0.6682, 0.9998], ["Si", 0.8338, 0.1733, 0.0021], ["C", 0.1644, 0.6683, 0.014], ["C", 0.3326, 0.0032, 0.0139], ["C", 0.1643, 0.168, 0.0134], ["C", 0.3359, 0.5074, 0.0125], ["C", 0.5017, 0.8376, 0.0144], ["C", 0.4967, 0.3384, 0.0114], ["C", 0.67, 0.6736, 0.0122], ["C", 0.8327, 0.0053, 0.0148], ["C", 0.6654, 0.1722, 0.0138], ["C", 0.8331, 0.501, 0.0132], ["C", 0.0024, 0.8375, 0.0124], ["C", 0.0026, 0.3366, 0.0141], ["Si", 0.1658, 0.6666, 0.0539], ["Si", 0.3328, 0.0007, 0.054], ["Si", 0.1662, 0.1667, 0.0536], ["Si", 0.3341, 0.5013, 0.0532], ["Si", 0.5006, 0.8338, 0.0543], ["Si", 0.4994, 0.3345, 0.0527], ["Si", 0.667, 0.6674, 0.0532], ["Si", 0.8332, 0.0007, 0.0543], ["Si", 0.6665, 0.1681, 0.0539], ["Si", 0.8331, 0.4998, 0.0533], ["Si", 0.0007, 0.834, 0.0533], ["Si", 0.0007, 0.3341, 0.0539], ["C", 0.1667, 0.5, 0.067], ["C", 0.3333, 0.8333, 0.067], ["C", 0.1667, 1.0, 0.067], ["C", 0.3333, 0.3333, 0.067], ["C", 0.5, 0.6667, 0.067], ["C", 0.5, 0.1667, 0.067], ["C", 0.6667, 0.5, 0.067], ["C", 0.8333, 0.8333, 0.067], ["C", 0.6667, 1.0, 0.067], ["C", 0.8333, 0.3333, 0.067], ["C", 0.0, 0.6667, 0.067], ["C", 0.0, 0.1667, 0.067], ["Si", 0.1667, 0.5, 0.1073], ["Si", 0.3333, 0.8333, 0.1073], ["Si", 0.1667, 1.0, 0.1073], ["Si", 0.3333, 0.3333, 0.1073], ["Si", 0.5, 0.6667, 0.1073], ["Si", 0.5, 0.1667, 0.1073], ["Si", 0.6667, 0.5, 0.1073], ["Si", 0.8333, 0.8333, 0.1073], ["Si", 0.6667, 1.0, 0.1073], ["Si", 0.8333, 0.3333, 0.1073], ["Si", 0.0, 0.6667, 0.1073], ["Si", 0.0, 0.1667, 0.1073], ["C", 0.1667, 0.6667, 0.1207], ["C", 0.3333, 0.0, 0.1207], ["C", 0.1667, 0.1667, 0.1207], ["C", 0.3333, 0.5, 0.1207], ["C", 0.5, 0.8333, 0.1207], ["C", 0.5, 0.3333, 0.1207], ["C", 0.6667, 0.6667, 0.1207], ["C", 0.8333, 0.0, 0.1207], ["C", 0.6667, 0.1667, 0.1207], ["C", 0.8333, 0.5, 0.1207], ["C", 0.0, 0.8333, 0.1207], ["C", 0.0, 0.3333, 0.1207], ["Si", 0.1667, 0.6667, 0.161], ["Si", 0.3333, 0.0, 0.161], ["Si", 0.1667, 0.1667, 0.161], ["Si", 0.3333, 0.5, 0.161], ["Si", 0.5, 0.8333, 0.161], ["Si", 0.5, 0.3333, 0.161], ["Si", 0.6667, 0.6667, 0.161], ["Si", 0.8333, 0.0, 0.161], ["Si", 0.6667, 0.1667, 0.161], ["Si", 0.8333, 0.5, 0.161], ["Si", 0.0, 0.8333, 0.161], ["Si", 0.0, 0.3333, 0.161], ["C", 1.0, 0.5, 0.1743], ["C", 0.1667, 0.8333, 0.1743], ["C", 0.0, 0.0, 0.1743], ["C", 0.1667, 0.3333, 0.1743], ["C", 0.3333, 0.6667, 0.1743], ["C", 0.3333, 0.1667, 0.1743], ["C", 0.5, 0.5, 0.1743], ["C", 0.6667, 0.8333, 0.1743], ["C", 0.5, 1.0, 0.1743], ["C", 0.6667, 0.3333, 0.1743], ["C", 0.8333, 0.6667, 0.1743], ["C", 0.8333, 0.1667, 0.1743], ["Si", 1.0, 0.5, 0.2146], ["Si", 0.1667, 0.8333, 0.2146], ["Si", 0.0, 0.0, 0.2146], ["Si", 0.1667, 0.3333, 0.2146], ["Si", 0.3333, 0.6667, 0.2146], ["Si", 0.3333, 0.1667, 0.2146], ["Si", 0.5, 0.5, 0.2146], ["Si", 0.6667, 0.8333, 0.2146], ["Si", 0.5, 1.0, 0.2146], ["Si", 0.6667, 0.3333, 0.2146], ["Si", 0.8333, 0.6667, 0.2146], ["Si", 0.8333, 0.1667, 0.2146], ["C", 0.1667, 0.6667, 0.2281], ["C", 0.3333, 0.0, 0.2281], ["C", 0.1667, 0.1667, 0.2281], ["C", 0.3333, 0.5, 0.2281], ["C", 0.5, 0.8333, 0.2281], ["C", 0.5, 0.3333, 0.2281], ["C", 0.6667, 0.6667, 0.2281], ["C", 0.8333, 0.0, 0.2281], ["C", 0.6667, 0.1667, 0.2281], ["C", 0.8333, 0.5, 0.2281], ["C", 0.0, 0.8333, 0.2281], ["C", 0.0, 0.3333, 0.2281], ["H", 0.1667, 0.6667, 0.2509], ["H", 0.3333, 0.0, 0.2509], ["H", 0.1667, 0.1667, 0.2509], ["H", 0.3333, 0.5, 0.2509], ["H", 0.5, 0.8333, 0.2509], ["H", 0.5, 0.3333, 0.2509], ["H", 0.6667, 0.6667, 0.2509], ["H", 0.8333, 0.0, 0.2509], ["H", 0.6667, 0.1667, 0.2509], ["H", 0.8333, 0.5, 0.2509], ["H", 0.0, 0.8333, 0.2509], ["H", 0.0, 0.3333, 0.2509], ["Si", 0.2413, 0.4909, 0.8923], ["O", 0.0515, 0.2017, 0.6637], ["Zn", 0.5006, 0.5139, 0.8767], ["O", 0.6777, 0.8675, 0.9647], ["Si", 0.9181, 0.2713, 0.7439], ["O", 0.342, 0.9975, 0.9249], ["O", 0.0208, 0.6888, 0.9074], ["O", 0.8089, 0.6742, 0.6176], ["O", 0.693, 0.921, 0.8213], ["O", 0.8352, 0.3684, 0.8065], ["O", 0.0488, 0.4403, 0.7457], ["Zn", 0.6694, 0.173, 0.9479], ["O", 0.6622, 0.7314, 0.7226], ["Si", 0.0629, 0.676, 0.6402], ["O", 0.7986, 0.8247, 0.9224], ["O", 0.7804, 0.9963, 0.6763], ["O", 0.4933, 0.4477, 0.7388], ["Zn", 0.8273, 0.2051, 0.8876], ["Zn", 0.7038, 0.3362, 0.7771], ["O", 0.1356, 0.0631, 0.9163], ["O", 0.1903, 0.8322, 0.9648], ["Zn", 0.3701, 0.2068, 0.7933], ["O", 0.1309, 0.3586, 0.911], ["O", 0.5739, 0.6851, 0.7927], ["Zn", 0.9687, 0.9814, 0.896], ["O", 0.9299, 0.4089, 0.6773], ["Si", 0.7781, 0.9865, 0.8511], ["O", 0.6404, 0.1822, 0.9081], ["O", 0.9387, 0.1839, 0.7712], ["O", 0.4965, 0.0209, 0.7274], ["O", 0.6639, 0.8138, 0.6192], ["O", 0.523, 0.5256, 0.6181], ["O", 0.9003, 0.1585, 0.8479], ["O", 0.3057, 0.5302, 0.6655], ["O", 0.3081, 0.4587, 0.8634], ["O", 0.4041, 0.2775, 0.9176], ["O", 0.9384, 0.6485, 0.6631], ["O", 0.3183, 0.585, 0.7632], ["O", 0.2082, 0.0296, 0.8056], ["Si", 0.1581, 0.1678, 0.6365], ["O", 0.294, 0.8935, 0.768], ["O", 0.4935, 0.0037, 0.619], ["O", 0.5477, 0.9186, 0.7758], ["Zn", 0.9448, 0.2809, 0.814], ["Zn", 0.2144, 0.66, 0.7891], ["O", 0.717, 0.5325, 0.7944], ["O", 0.4723, 0.8225, 0.6697], ["O", 0.6264, 0.5995, 0.8428], ["O", 0.1993, 0.7033, 0.6596], ["Zn", 0.0027, 0.3122, 0.9429], ["O", 0.2507, 0.6737, 0.7169], ["O", 0.816, 0.1669, 0.6211], ["O", 0.3404, 0.7118, 0.9666], ["Si", 0.1561, 0.8938, 0.7849], ["O", 0.2415, 0.2564, 0.7638], ["O", 0.9641, 0.9968, 0.9659], ["O", 0.6663, 0.989, 0.874], ["O", 0.0277, 0.0277, 0.6195], ["Zn", 0.3581, 0.8648, 0.7015], ["O", 0.491, 0.9987, 0.9672], ["Zn", 0.9008, 0.5649, 0.8149], ["Zn", 0.4887, 0.7071, 0.9414], ["O", 0.1704, 0.5875, 0.8781], ["Zn", 0.4793, 0.1664, 0.6387], ["Si", 0.1933, 0.063, 0.6951], ["Si", 0.3265, 0.3317, 0.7334], ["Si", 0.5495, 0.8236, 0.803], ["O", 0.1734, 0.338, 0.9659], ["O", 0.8703, 0.0899, 0.9213], ["O", 0.6593, 0.3341, 0.9638], ["Si", 0.9389, 0.0974, 0.6888], ["Zn", 0.5195, 0.9839, 0.8968], ["O", 0.129, 0.8141, 0.6187], ["Zn", 0.0366, 0.0795, 0.7634], ["Zn", 0.5259, 0.6461, 0.751], ["O", 0.3497, 0.6839, 0.6185], ["O", 0.9332, 0.6077, 0.719], ["O", 0.3085, 0.1988, 0.7142], ["Zn", 0.2693, 0.5849, 0.84], ["O", 0.8999, 0.4063, 0.8945], ["O", 0.2284, 0.1164, 0.6627], ["O", 0.8458, 0.6638, 0.9652], ["Zn", 0.6315, 0.805, 0.6887], ["Si", 0.2148, 0.5343, 0.734], ["O", 0.0054, 0.4916, 0.965], ["O", 0.9362, 0.1965, 0.715], ["Zn", 0.612, 0.3427, 0.9099], ["Si", 0.3497, 0.8759, 0.9473], ["Zn", 0.3255, 0.3865, 0.938], ["O", 0.2063, 0.9229, 0.7018], ["O", 0.0244, 0.018, 0.7033], ["Si", 0.6644, 0.666, 0.6323], ["O", 0.3955, 0.5649, 0.911], ["O", 0.0052, 0.5268, 0.6202], ["Si", 0.3384, 0.6816, 0.6531], ["O", 0.657, 0.6632, 0.666], ["O", 0.2442, 0.4112, 0.719], ["Zn", 0.6424, 0.007, 0.6465], ["O", 0.1791, 0.3151, 0.6194], ["O", 0.0519, 0.9089, 0.7603], ["O", 0.8315, 0.178, 0.9675], ["O", 0.3021, 0.1464, 0.9648], ["Zn", 0.7899, 0.3072, 0.6452], ["O", 0.7049, 0.428, 0.6922], ["O", 0.7656, 0.2701, 0.7421], ["O", 0.5099, 0.159, 0.7769], ["Zn", 0.6443, 0.5583, 0.7054], ["Si", 0.4686, 0.0045, 0.7615], ["Zn", 0.0029, 0.6499, 0.9457], ["O", 0.0793, 0.728, 0.7974], ["Si", 0.882, 0.5267, 0.6891], ["Zn", 0.7047, 0.6252, 0.9361], ["O", 0.6592, 0.3341, 0.6193], ["Si", 0.5932, 0.5523, 0.8095], ["O", 0.4336, 0.4057, 0.8064], ["O", 0.8552, 0.8942, 0.8627], ["Zn", 0.2648, 0.4115, 0.7909], ["Zn", 0.0428, 0.7991, 0.7261], ["Zn", 0.6423, 0.2136, 0.7069], ["Zn", 0.1098, 0.4087, 0.6705], ["Si", 0.2879, 0.1145, 0.9298], ["O", 0.3928, 0.7555, 0.8184], ["O", 0.6089, 0.1571, 0.6675], ["O", 0.6661, 0.5363, 0.8986], ["O", 0.9388, 0.6151, 0.8559], ["Si", 0.0006, 0.57, 0.884], ["O", 0.1417, 0.4629, 0.8104], ["O", 0.5106, 0.5359, 0.9625], ["O", 0.3193, 0.1776, 0.6176], ["Si", 0.8309, 0.9574, 0.9436], ["O", 0.4223, 0.8269, 0.9217], ["Zn", 0.8066, 0.686, 0.8672]]}, "structure_after_r2scan": {"lattice_angstrom": [[9.228, 5.328, 0.0], [-9.228, 5.328, 0.0], [0.0, 0.0, 46.927]], "sites_fractional": [["Si", 0.0021, 0.5023, 0.5842], ["Si", 0.1601, 0.829, 0.5838], ["Si", 0.0014, 0.9997, 0.5833], ["Si", 0.1669, 0.3276, 0.5846], ["Si", 0.3361, 0.6671, 0.5837], ["Si", 0.3307, 0.1674, 0.5825], ["Si", 0.5008, 0.4996, 0.583], ["Si", 0.666, 0.8292, 0.5835], ["Si", 0.4981, 0.9973, 0.5842], ["Si", 0.6639, 0.3301, 0.5847], ["Si", 0.8292, 0.6657, 0.5826], ["Si", 0.8284, 0.1633, 0.586], ["C", 0.1683, 0.6667, 0.5706], ["C", 0.3297, 0.9975, 0.5715], ["C", 0.1652, 0.1651, 0.5691], ["C", 0.3315, 0.4973, 0.5713], ["C", 0.5013, 0.8328, 0.5705], ["C", 0.4995, 0.3324, 0.5704], ["C", 0.6648, 0.6653, 0.5688], ["C", 0.8326, 0.9989, 0.5717], ["C", 0.665, 0.1649, 0.5707], ["C", 0.8329, 0.4986, 0.5714], ["C", 0.997, 0.8317, 0.5701], ["C", 0.9993, 0.332, 0.5728], ["Si", 0.167, 0.6667, 0.5304], ["Si", 0.3325, 0.9993, 0.5307], ["Si", 0.1664, 0.1665, 0.5298], ["Si", 0.3327, 0.4992, 0.5306], ["Si", 0.5006, 0.8335, 0.5304], ["Si", 0.5001, 0.3332, 0.5303], ["Si", 0.6663, 0.6666, 0.5296], ["Si", 0.8329, 0.9998, 0.5308], ["Si", 0.6665, 0.1663, 0.5307], ["Si", 0.8331, 0.4993, 0.5307], ["Si", 0.9994, 0.8332, 0.5301], ["Si", 0.9996, 0.3329, 0.5312], ["C", 0.1667, 0.5, 0.517], ["C", 0.3333, 0.8333, 0.517], ["C", 0.1667, 1.0, 0.517], ["C", 0.3333, 0.3333, 0.517], ["C", 0.5, 0.6667, 0.517], ["C", 0.5, 0.1667, 0.517], ["C", 0.6667, 0.5, 0.517], ["C", 0.8333, 0.8333, 0.517], ["C", 0.6667, 1.0, 0.517], ["C", 0.8333, 0.3333, 0.517], ["C", 0.0, 0.6667, 0.517], ["C", 0.0, 0.1667, 0.517], ["Si", 0.1667, 0.5, 0.4767], ["Si", 0.3333, 0.8333, 0.4767], ["Si", 0.1667, 1.0, 0.4767], ["Si", 0.3333, 0.3333, 0.4767], ["Si", 0.5, 0.6667, 0.4767], ["Si", 0.5, 0.1667, 0.4767], ["Si", 0.6667, 0.5, 0.4767], ["Si", 0.8333, 0.8333, 0.4767], ["Si", 0.6667, 1.0, 0.4767], ["Si", 0.8333, 0.3333, 0.4767], ["Si", 0.0, 0.6667, 0.4767], ["Si", 0.0, 0.1667, 0.4767], ["C", 0.1667, 0.6667, 0.4632], ["C", 0.3333, 0.0, 0.4632], ["C", 0.1667, 0.1667, 0.4632], ["C", 0.3333, 0.5, 0.4632], ["C", 0.5, 0.8333, 0.4632], ["C", 0.5, 0.3333, 0.4632], ["C", 0.6667, 0.6667, 0.4632], ["C", 0.8333, 0.0, 0.4632], ["C", 0.6667, 0.1667, 0.4632], ["C", 0.8333, 0.5, 0.4632], ["C", 0.0, 0.8333, 0.4632], ["C", 0.0, 0.3333, 0.4632], ["Si", 0.1667, 0.6667, 0.423], ["Si", 0.3333, 0.0, 0.423], ["Si", 0.1667, 0.1667, 0.423], ["Si", 0.3333, 0.5, 0.423], ["Si", 0.5, 0.8333, 0.423], ["Si", 0.5, 0.3333, 0.423], ["Si", 0.6667, 0.6667, 0.423], ["Si", 0.8333, 0.0, 0.423], ["Si", 0.6667, 0.1667, 0.423], ["Si", 0.8333, 0.5, 0.423], ["Si", 0.0, 0.8333, 0.423], ["Si", 0.0, 0.3333, 0.423], ["C", 1.0, 0.5, 0.4097], ["C", 0.1667, 0.8333, 0.4097], ["C", 0.0, 0.0, 0.4097], ["C", 0.1667, 0.3333, 0.4097], ["C", 0.3333, 0.6667, 0.4097], ["C", 0.3333, 0.1667, 0.4097], ["C", 0.5, 0.5, 0.4097], ["C", 0.6667, 0.8333, 0.4097], ["C", 0.5, 1.0, 0.4097], ["C", 0.6667, 0.3333, 0.4097], ["C", 0.8333, 0.6667, 0.4097], ["C", 0.8333, 0.1667, 0.4097], ["Si", 1.0, 0.5, 0.3694], ["Si", 0.1667, 0.8333, 0.3694], ["Si", 0.0, 0.0, 0.3694], ["Si", 0.1667, 0.3333, 0.3694], ["Si", 0.3333, 0.6667, 0.3694], ["Si", 0.3333, 0.1667, 0.3694], ["Si", 0.5, 0.5, 0.3694], ["Si", 0.6667, 0.8333, 0.3694], ["Si", 0.5, 1.0, 0.3694], ["Si", 0.6667, 0.3333, 0.3694], ["Si", 0.8333, 0.6667, 0.3694], ["Si", 0.8333, 0.1667, 0.3694], ["C", 0.1667, 0.6667, 0.3559], ["C", 0.3333, 0.0, 0.3559], ["C", 0.1667, 0.1667, 0.3559], ["C", 0.3333, 0.5, 0.3559], ["C", 0.5, 0.8333, 0.3559], ["C", 0.5, 0.3333, 0.3559], ["C", 0.6667, 0.6667, 0.3559], ["C", 0.8333, 0.0, 0.3559], ["C", 0.6667, 0.1667, 0.3559], ["C", 0.8333, 0.5, 0.3559], ["C", 0.0, 0.8333, 0.3559], ["C", 0.0, 0.3333, 0.3559], ["H", 0.1667, 0.6667, 0.3331], ["H", 0.3333, 0.0, 0.3331], ["H", 0.1667, 0.1667, 0.3331], ["H", 0.3333, 0.5, 0.3331], ["H", 0.5, 0.8333, 0.3331], ["H", 0.5, 0.3333, 0.3331], ["H", 0.6667, 0.6667, 0.3331], ["H", 0.8333, 0.0, 0.3331], ["H", 0.6667, 0.1667, 0.3331], ["H", 0.8333, 0.5, 0.3331], ["H", 0.0, 0.8333, 0.3331], ["H", 0.0, 0.3333, 0.3331], ["Si", 0.0007, 0.4991, 0.0], ["Si", 0.1712, 0.8346, 0.0001], ["Si", 0.9926, 0.9989, 0.9995], ["Si", 0.1685, 0.3344, 0.0004], ["Si", 0.3321, 0.6742, 0.0008], ["Si", 0.3285, 0.1644, 0.9983], ["Si", 0.5032, 0.5067, 0.9988], ["Si", 0.6678, 0.8374, 0.0013], ["Si", 0.5014, 0.0022, 0.0027], ["Si", 0.666, 0.3376, 0.9988], ["Si", 0.8377, 0.6654, 0.0], ["Si", 0.834, 0.1713, 0.0016], ["C", 0.1649, 0.6675, 0.014], ["C", 0.3336, 0.0024, 0.0134], ["C", 0.164, 0.1645, 0.0126], ["C", 0.3357, 0.5056, 0.0122], ["C", 0.5013, 0.8351, 0.0145], ["C", 0.4962, 0.335, 0.0116], ["C", 0.6703, 0.6696, 0.0126], ["C", 0.8316, 0.0026, 0.0144], ["C", 0.6661, 0.1704, 0.0138], ["C", 0.8338, 0.499, 0.0137], ["C", 0.0031, 0.8359, 0.0122], ["C", 0.003, 0.3353, 0.014], ["Si", 0.1658, 0.6664, 0.0539], ["Si", 0.3328, 0.0007, 0.0538], ["Si", 0.1659, 0.1657, 0.0532], ["Si", 0.334, 0.5012, 0.0532], ["Si", 0.5004, 0.8334, 0.0543], ["Si", 0.499, 0.3335, 0.0528], ["Si", 0.6672, 0.6667, 0.0534], ["Si", 0.833, 0.0005, 0.0541], ["Si", 0.6666, 0.1677, 0.0539], ["Si", 0.8333, 0.4994, 0.0536], ["Si", 0.001, 0.8337, 0.0532], ["Si", 0.0006, 0.3337, 0.0539], ["C", 0.1667, 0.5, 0.067], ["C", 0.3333, 0.8333, 0.067], ["C", 0.1667, 1.0, 0.067], ["C", 0.3333, 0.3333, 0.067], ["C", 0.5, 0.6667, 0.067], ["C", 0.5, 0.1667, 0.067], ["C", 0.6667, 0.5, 0.067], ["C", 0.8333, 0.8333, 0.067], ["C", 0.6667, 1.0, 0.067], ["C", 0.8333, 0.3333, 0.067], ["C", 0.0, 0.6667, 0.067], ["C", 0.0, 0.1667, 0.067], ["Si", 0.1667, 0.5, 0.1073], ["Si", 0.3333, 0.8333, 0.1073], ["Si", 0.1667, 1.0, 0.1073], ["Si", 0.3333, 0.3333, 0.1073], ["Si", 0.5, 0.6667, 0.1073], ["Si", 0.5, 0.1667, 0.1073], ["Si", 0.6667, 0.5, 0.1073], ["Si", 0.8333, 0.8333, 0.1073], ["Si", 0.6667, 1.0, 0.1073], ["Si", 0.8333, 0.3333, 0.1073], ["Si", 0.0, 0.6667, 0.1073], ["Si", 0.0, 0.1667, 0.1073], ["C", 0.1667, 0.6667, 0.1207], ["C", 0.3333, 0.0, 0.1207], ["C", 0.1667, 0.1667, 0.1207], ["C", 0.3333, 0.5, 0.1207], ["C", 0.5, 0.8333, 0.1207], ["C", 0.5, 0.3333, 0.1207], ["C", 0.6667, 0.6667, 0.1207], ["C", 0.8333, 0.0, 0.1207], ["C", 0.6667, 0.1667, 0.1207], ["C", 0.8333, 0.5, 0.1207], ["C", 0.0, 0.8333, 0.1207], ["C", 0.0, 0.3333, 0.1207], ["Si", 0.1667, 0.6667, 0.161], ["Si", 0.3333, 0.0, 0.161], ["Si", 0.1667, 0.1667, 0.161], ["Si", 0.3333, 0.5, 0.161], ["Si", 0.5, 0.8333, 0.161], ["Si", 0.5, 0.3333, 0.161], ["Si", 0.6667, 0.6667, 0.161], ["Si", 0.8333, 0.0, 0.161], ["Si", 0.6667, 0.1667, 0.161], ["Si", 0.8333, 0.5, 0.161], ["Si", 0.0, 0.8333, 0.161], ["Si", 0.0, 0.3333, 0.161], ["C", 1.0, 0.5, 0.1743], ["C", 0.1667, 0.8333, 0.1743], ["C", 0.0, 0.0, 0.1743], ["C", 0.1667, 0.3333, 0.1743], ["C", 0.3333, 0.6667, 0.1743], ["C", 0.3333, 0.1667, 0.1743], ["C", 0.5, 0.5, 0.1743], ["C", 0.6667, 0.8333, 0.1743], ["C", 0.5, 1.0, 0.1743], ["C", 0.6667, 0.3333, 0.1743], ["C", 0.8333, 0.6667, 0.1743], ["C", 0.8333, 0.1667, 0.1743], ["Si", 1.0, 0.5, 0.2146], ["Si", 0.1667, 0.8333, 0.2146], ["Si", 0.0, 0.0, 0.2146], ["Si", 0.1667, 0.3333, 0.2146], ["Si", 0.3333, 0.6667, 0.2146], ["Si", 0.3333, 0.1667, 0.2146], ["Si", 0.5, 0.5, 0.2146], ["Si", 0.6667, 0.8333, 0.2146], ["Si", 0.5, 1.0, 0.2146], ["Si", 0.6667, 0.3333, 0.2146], ["Si", 0.8333, 0.6667, 0.2146], ["Si", 0.8333, 0.1667, 0.2146], ["C", 0.1667, 0.6667, 0.2281], ["C", 0.3333, 0.0, 0.2281], ["C", 0.1667, 0.1667, 0.2281], ["C", 0.3333, 0.5, 0.2281], ["C", 0.5, 0.8333, 0.2281], ["C", 0.5, 0.3333, 0.2281], ["C", 0.6667, 0.6667, 0.2281], ["C", 0.8333, 0.0, 0.2281], ["C", 0.6667, 0.1667, 0.2281], ["C", 0.8333, 0.5, 0.2281], ["C", 0.0, 0.8333, 0.2281], ["C", 0.0, 0.3333, 0.2281], ["H", 0.1667, 0.6667, 0.2509], ["H", 0.3333, 0.0, 0.2509], ["H", 0.1667, 0.1667, 0.2509], ["H", 0.3333, 0.5, 0.2509], ["H", 0.5, 0.8333, 0.2509], ["H", 0.5, 0.3333, 0.2509], ["H", 0.6667, 0.6667, 0.2509], ["H", 0.8333, 0.0, 0.2509], ["H", 0.6667, 0.1667, 0.2509], ["H", 0.8333, 0.5, 0.2509], ["H", 0.0, 0.8333, 0.2509], ["H", 0.0, 0.3333, 0.2509], ["Si", 0.2034, 0.4508, 0.8939], ["O", 0.0615, 0.1813, 0.6628], ["Zn", 0.4595, 0.4177, 0.8812], ["O", 0.6687, 0.8438, 0.9655], ["Si", 0.9244, 0.2463, 0.7416], ["O", 0.3442, 0.9877, 0.9247], ["O", 0.0142, 0.6729, 0.9059], ["O", 0.81, 0.6682, 0.6173], ["O", 0.681, 0.8655, 0.8248], ["O", 0.8538, 0.3417, 0.8044], ["O", 0.0576, 0.413, 0.7447], ["Zn", 0.6647, 0.1741, 0.9486], ["O", 0.6633, 0.7078, 0.7222], ["Si", 0.0676, 0.6691, 0.6398], ["O", 0.7945, 0.7878, 0.924], ["O", 0.7908, 0.9731, 0.6746], ["O", 0.5028, 0.4203, 0.737], ["Zn", 0.8587, 0.2017, 0.8925], ["Zn", 0.7079, 0.3002, 0.7775], ["O", 0.1258, 0.036, 0.9168], ["O", 0.1955, 0.8319, 0.9644], ["Zn", 0.3678, 0.1647, 0.7904], ["O", 0.0613, 0.3163, 0.9079], ["O", 0.5723, 0.6412, 0.7932], ["Zn", 0.9622, 0.9148, 0.8976], ["O", 0.9318, 0.3901, 0.6736], ["Si", 0.807, 0.9675, 0.8473], ["O", 0.6516, 0.1654, 0.9088], ["O", 0.9469, 0.1477, 0.7658], ["O", 0.5126, 0.988, 0.728], ["O", 0.6643, 0.8072, 0.6192], ["O", 0.523, 0.5196, 0.6176], ["O", 0.9457, 0.1022, 0.8337], ["O", 0.2989, 0.5147, 0.6643], ["O", 0.2838, 0.4115, 0.8683], ["O", 0.3882, 0.2626, 0.9135], ["O", 0.9426, 0.6361, 0.663], ["O", 0.3249, 0.5575, 0.7613], ["O", 0.2144, 0.99, 0.8043], ["Si", 0.1577, 0.1476, 0.6354], ["O", 0.3026, 0.8566, 0.7671], ["O", 0.4934, 0.9927, 0.6187], ["O", 0.5542, 0.8808, 0.7773], ["Zn", 0.9539, 0.2417, 0.8086], ["Zn", 0.2155, 0.6182, 0.7894], ["O", 0.7082, 0.4846, 0.7964], ["O", 0.4774, 0.804, 0.6693], ["O", 0.5896, 0.5307, 0.8441], ["O", 0.2053, 0.6989, 0.6592], ["Zn", 0.0073, 0.3258, 0.9469], ["O", 0.2435, 0.656, 0.7176], ["O", 0.8154, 0.1555, 0.6207], ["O", 0.3399, 0.711, 0.9662], ["Si", 0.1616, 0.8565, 0.7832], ["O", 0.2458, 0.2187, 0.7584], ["O", 0.9557, 0.9842, 0.9653], ["O", 0.7298, 0.0316, 0.8682], ["O", 0.0253, 0.0137, 0.6179], ["Zn", 0.374, 0.8476, 0.7008], ["O", 0.4958, 0.997, 0.9673], ["Zn", 0.9035, 0.5342, 0.8138], ["Zn", 0.4715, 0.6789, 0.9418], ["O", 0.1516, 0.5555, 0.8765], ["Zn", 0.4758, 0.148, 0.6387], ["Si", 0.1986, 0.0387, 0.6935], ["Si", 0.3369, 0.3089, 0.7294], ["Si", 0.5477, 0.7791, 0.804], ["O", 0.1729, 0.3343, 0.9658], ["O", 0.8132, 0.0337, 0.9215], ["O", 0.6625, 0.3388, 0.9643], ["Si", 0.947, 0.0791, 0.6875], ["Zn", 0.5988, 0.9661, 0.8995], ["O", 0.1288, 0.8063, 0.6184], ["Zn", 0.0402, 0.0378, 0.7546], ["Zn", 0.5331, 0.6134, 0.751], ["O", 0.3501, 0.6758, 0.618], ["O", 0.934, 0.5732, 0.7181], ["O", 0.3258, 0.1875, 0.7075], ["Zn", 0.2796, 0.5315, 0.8392], ["O", 0.8737, 0.3958, 0.8867], ["O", 0.2102, 0.0665, 0.6599], ["O", 0.8498, 0.6571, 0.9656], ["Zn", 0.6384, 0.7895, 0.689], ["Si", 0.2214, 0.512, 0.7322], ["O", 0.0101, 0.4975, 0.9651], ["O", 0.936, 0.1841, 0.7107], ["Zn", 0.6797, 0.3452, 0.8996], ["Si", 0.3614, 0.8738, 0.9466], ["Zn", 0.3341, 0.3641, 0.9422], ["O", 0.2225, 0.9072, 0.7021], ["O", 0.0374, 0.0106, 0.7051], ["Si", 0.6651, 0.6578, 0.6318], ["O", 0.3323, 0.5199, 0.9175], ["O", 0.0124, 0.5214, 0.6197], ["Si", 0.3386, 0.6685, 0.6524], ["O", 0.6574, 0.6473, 0.6654], ["O", 0.2585, 0.3957, 0.7167], ["Zn", 0.6457, 0.9871, 0.645], ["O", 0.1707, 0.3001, 0.6193], ["O", 0.0648, 0.8705, 0.7573], ["O", 0.8338, 0.1829, 0.967], ["O", 0.3104, 0.1534, 0.9631], ["Zn", 0.7789, 0.2882, 0.6446], ["O", 0.7078, 0.4073, 0.6896], ["O", 0.7722, 0.2468, 0.7414], ["O", 0.5168, 0.1213, 0.777], ["Zn", 0.6512, 0.54, 0.7034], ["Si", 0.4778, 0.967, 0.7619], ["Zn", 0.0146, 0.6624, 0.9454], ["O", 0.0826, 0.6898, 0.7953], ["Si", 0.8849, 0.5047, 0.6871], ["Zn", 0.6968, 0.5824, 0.9377], ["O", 0.6529, 0.3212, 0.6194], ["Si", 0.5787, 0.501, 0.8099], ["O", 0.4216, 0.3578, 0.8035], ["O", 0.8494, 0.8562, 0.864], ["Zn", 0.2591, 0.3672, 0.7854], ["Zn", 0.0864, 0.7512, 0.7255], ["Zn", 0.6511, 0.1904, 0.7064], ["Zn", 0.1027, 0.3839, 0.6609], ["Si", 0.286, 0.1008, 0.9281], ["O", 0.3888, 0.7078, 0.8184], ["O", 0.6055, 0.1314, 0.6677], ["O", 0.6545, 0.5069, 0.8985], ["O", 0.937, 0.613, 0.853], ["Si", 0.9958, 0.563, 0.8806], ["O", 0.1526, 0.4249, 0.8085], ["O", 0.5099, 0.525, 0.9627], ["O", 0.3204, 0.1754, 0.6178], ["Si", 0.8149, 0.9217, 0.9439], ["O", 0.4466, 0.828, 0.9219], ["Zn", 0.7733, 0.6452, 0.8647]]}, "definitions": "The barrier for holes is the channel's valence edge less the insulator's, and that for electrons is the insulator's conduction edge less the channel's. By our own rule, the glass's valence edge passes over one filled level for every 20 anions, which in oxides usually puts it 0.2 to 0.7 eV under the highest, and with nitrogen can put it further. Its conduction edge passes over up to as many empty levels that are spread over fewer than ten atoms.", "run_times": ["r²SCAN and HSE06 on the channel's crystal (8 atoms): 8 s on 16 vCPUs (Intel Xeon).", "melt, quench and vibrations of the glass with PET-MAD, 6 runs (127 atoms): 2,845 to 3,026 s each on 4 vCPUs (AMD EPYC).", "r²SCAN relaxation of the glass in the DFT code, 6 runs (127 atoms): 466 to 552 s each on 16 vCPUs (AMD EPYC, Intel Xeon).", "levels of the glass in the DFT code, once with HSE06 and twice with dielectric-dependent PBE0, 6 runs (127 atoms): 373 to 699 s each on 16 vCPUs (AMD EPYC).", "melt and quench of the insulator on the channel with PET-MAD, 10 runs (300 atoms): 920 to 1,855 s each on 16 vCPUs (AMD EPYC, Intel Xeon).", "r²SCAN relaxation of the stack in the DFT code, 10 runs (396 atoms): 322 to 882 s each on 16 vCPUs (Intel Xeon)."]}